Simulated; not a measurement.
{"material": "amorphous Al₇₉Si₂₁ oxynitride with 16% N", "family": "amorphous high-κ oxides", "design": {"base": "Al", "second": "Si", "second_percent": 21, "third": null, "third_percent": 0, "fourth": null, "fourth_percent": 0, "nitrogen": 16}, "nominal_atomic_percent": {"Al": 31.78, "N": 9.56, "O": 50.21, "Si": 8.45}, "method": "One cell of this glass, which learned potentials quenched from the melt and DFT then relaxed. One cell's values scatter about the glass's. Springs kept the hot anions from pairing. So fast a quench leaves more disorder than a real glass has, and the composition may really crystallise or unmix. VASP then calculated the cells in r²SCAN+rVV10 at one k-point, without spin. A cell counts as relaxed if no force is over 0.15 eV/Å. A learned potential proposes how the ions follow a strain or a field, and directions in which it slides are pinned. That can leave one cell's modulus a fifth too high. The moduli are Voigt's averages, an upper bound. Neighbours are counted within 1.32 times the cation's usual distance to its three nearest anions, and their means are over the cations. The mean bond length averages each kind of bond's median. The formation energy is from the elements' crystals and molecules, whose runs had their own cutoff and k-meshes, with no correction. The electrons' responses are plain r²SCAN's. The spectrum is of independent electrons on a finer mesh, with the empty bands raised by HSE06's shift. Tauc's line is fitted where α is 30,000 to 200,000 per cm, and no gap is given where it ends well below the cells' lowest transitions. The index is at 633 nm, from ε∞ in a finite field, with that spectrum's dispersion.", "check_against_measurements": {"summary": "Against measurements on dense films and bulk glasses of oxides and oxynitrides, this method's mean error, and its root-mean-square error in a change, were: density 1% low and 5% (45 cases); Young's modulus 18% low and 21% (29 cases); index 1% high and 3% (34 cases); dielectric constant κ 3% low and 37% (76 cases); Tauc gap 13% low and 23% (31 cases, and 1 with no value). Over amorphous materials of all sorts, they were 1% high and 2% for 50 bond lengths, and 1% high and 13% for 53 coordination numbers. No formation energy or thermal conductivity was compared.", "properties": {"density": {"bar": "met", "least_change_taken_as_resolved": "12%"}, "Young's modulus": {"bar": "missed, with an error in a change of 21% (23% among films), against a bar of 11% and 64% for predicting no change", "least_change_taken_as_resolved": "26%"}, "refractive index": {"bar": "missed, with an error in a change of 4.1% among films, against a bar of 3.5% and 19% for predicting no change", "least_change_taken_as_resolved": "7%"}, "dielectric constant κ": {"bar": "missed, with an error in a change of 37% (45% among films), against a bar of 15% and 90% for predicting no change", "least_change_taken_as_resolved": "57%"}, "Tauc gap": {"bar": "missed, with an error in a change of 23%, against a bar of 9% and 39% for predicting no change", "least_change_taken_as_resolved": "26%"}, "mean bond length": {"bar": "missed, with an error in a change of 2.7% among films, against a bar of 2% and 22% for predicting no change", "least_change_taken_as_resolved": "4%"}, "mean coordination number": {"bar": "missed, with an error in a change of 13% (15% among films), against a bar of 10% and 69% for predicting no change", "least_change_taken_as_resolved": "17%"}}}, "atoms_in_the_cell": {"Al": 31, "N": 9, "O": 49, "Si": 8}, "density_g_per_cm3": 3.092, "youngs_modulus_gpa": 159.746, "mean_coordination": 4.282, "mean_bond_length_angstrom": 1.787, "formation_energy_ev_per_atom": -2.831, "static_dielectric_constant": 7.799, "refractive_index": 1.726, "tauc_gap_ev": 5.035, "bulk_modulus_gpa": 122.135, "shear_modulus_gpa": 62.303, "electronic_dielectric_constant": 2.925, "hse06_gap_between_levels_at_gamma_ev": 3.842, "failures": [], "structure_from_the_learned_potential": {"cubic_cell_side_angstrom": 10.193, "positions_angstrom": {"Al": [[8.848, 8.207, 3.155], [7.14, 7.247, 0.685], [4.676, 1.306, 8.504], [1.706, 7.455, 3.445], [0.318, 4.621, 8.639], [4.959, 1.769, 3.53], [8.831, 0.969, 4.498], [3.362, 7.281, 9.28], [4.878, 8.374, 7.156], [2.169, 2.351, 8.139], [7.71, 7.508, 8.117], [4.281, 6.7, 1.59], [10.079, 1.107, 7.364], [8.039, 4.591, 6.585], [5.577, 5.4, 8.48], [5.351, 9.382, 9.922], [0.702, 3.381, 1.337], [2.435, 9.678, 8.12], [8.932, 4.222, 3.562], [1.337, 8.718, 0.49], [10.081, 6.268, 1.17], [0.354, 7.339, 8.067], [3.145, 9.678, 2.882], [6.684, 8.909, 5.436], [5.006, 4.488, 5.66], [0.938, 9.237, 5.437], [9.688, 0.591, 1.791], [8.546, 2.8, 9.262], [8.627, 9.846, 9.653], [2.64, 1.489, 1.025], [9.196, 6.865, 5.428]], "N": [[2.542, 6.735, 4.993], [2.383, 9.75, 6.338], [3.629, 7.797, 2.926], [5.001, 8.27, 5.384], [5.194, 5.703, 4.342], [4.308, 9.628, 8.424], [9.691, 2.584, 4.068], [8.979, 9.969, 3.174], [1.808, 8.168, 8.969]], "O": [[6.159, 6.869, 2.066], [0.892, 1.671, 1.638], [7.892, 7.915, 4.656], [7.083, 0.558, 5.214], [8.76, 1.129, 8.522], [10.082, 3.337, 9.986], [2.058, 3.995, 8.843], [1.283, 4.395, 4.97], [6.039, 1.649, 7.489], [7.062, 8.886, 10.123], [8.903, 4.044, 8.039], [6.227, 4.756, 6.968], [4.63, 4.204, 9.319], [3.703, 1.227, 2.414], [8.217, 1.035, 0.784], [8.654, 7.244, 1.585], [6.877, 6.391, 9.316], [7.101, 3.107, 10.189], [8.433, 6.385, 7.031], [1.067, 5.714, 7.265], [9.113, 8.424, 8.629], [6.298, 1.904, 2.426], [1.619, 9.274, 3.765], [7.339, 4.54, 2.878], [6.691, 8.629, 7.253], [5.46, 2.788, 5.027], [0.007, 6.098, 9.592], [2.109, 1.874, 4.792], [3.447, 4.609, 6.428], [9.842, 0.306, 5.833], [1.202, 7.355, 1.635], [0.725, 2.622, 6.822], [10.077, 4.737, 2.138], [2.492, 3.498, 1.103], [4.557, 7.918, 0.293], [0.164, 7.931, 6.335], [4.749, 4.959, 1.86], [3.054, 5.933, 0.211], [8.822, 5.15, 5.048], [10.036, 9.602, 0.521], [2.544, 9.82, 1.117], [3.502, 1.834, 7.049], [1.248, 0.809, 8.477], [7.874, 2.844, 6.022], [4.489, 6.804, 8.011], [4.274, 0.544, 4.639], [3.283, 1.83, 9.551], [5.645, 0.928, 0.001], [10.139, 7.185, 3.859]], "Si": [[3.091, 0.913, 5.702], [5.971, 5.364, 2.874], [6.57, 1.946, 6.033], [3.198, 4.327, 10.044], [2.122, 5.42, 5.951], [0.836, 2.849, 5.098], [6.747, 1.817, 0.894], [4.162, 7.13, 4.484]]}}, "structure_relaxed_by_dft": {"cubic_cell_side_angstrom": 10.192, "positions_angstrom": {"Al": [[8.838, 8.202, 3.162], [7.137, 7.247, 0.687], [4.675, 1.307, 8.503], [1.714, 7.46, 3.438], [0.313, 4.614, 8.639], [4.957, 1.764, 3.532], [8.814, 0.981, 4.502], [3.366, 7.273, 9.275], [4.894, 8.37, 7.16], [2.176, 2.357, 8.131], [7.718, 7.508, 8.119], [4.274, 6.694, 1.587], [10.082, 1.106, 7.367], [8.042, 4.589, 6.585], [5.584, 5.397, 8.477], [5.349, 9.377, 9.922], [0.699, 3.372, 1.355], [2.432, 9.68, 8.113], [8.934, 4.226, 3.564], [1.343, 8.714, 0.488], [10.076, 6.266, 1.173], [0.35, 7.334, 8.065], [3.15, 9.684, 2.878], [6.689, 8.911, 5.436], [5.001, 4.488, 5.662], [0.913, 9.243, 5.416], [9.689, 0.58, 1.797], [8.547, 2.795, 9.264], [8.63, 9.842, 9.656], [2.64, 1.483, 1.019], [9.2, 6.864, 5.434]], "N": [[2.546, 6.737, 4.99], [2.354, 9.757, 6.332], [3.635, 7.807, 2.924], [5.003, 8.279, 5.387], [5.2, 5.71, 4.348], [4.308, 9.628, 8.416], [9.695, 2.586, 4.054], [8.959, 9.971, 3.184], [1.812, 8.165, 8.961]], "O": [[6.152, 6.862, 2.065], [0.895, 1.657, 1.632], [7.89, 7.903, 4.667], [7.067, 0.559, 5.223], [8.761, 1.125, 8.524], [10.078, 3.339, 9.996], [2.053, 3.999, 8.837], [1.282, 4.399, 4.965], [6.041, 1.679, 7.504], [7.065, 8.887, 10.126], [8.905, 4.028, 8.031], [6.232, 4.757, 6.962], [4.63, 4.208, 9.317], [3.706, 1.24, 2.407], [8.218, 1.028, 0.789], [8.653, 7.243, 1.587], [6.88, 6.389, 9.315], [7.104, 3.108, 0.004], [8.449, 6.379, 7.045], [1.059, 5.712, 7.26], [9.12, 8.422, 8.634], [6.304, 1.89, 2.438], [1.62, 9.282, 3.755], [7.342, 4.531, 2.876], [6.703, 8.627, 7.251], [5.444, 2.786, 5.024], [0.01, 6.095, 9.593], [2.117, 1.887, 4.783], [3.445, 4.608, 6.431], [9.828, 0.316, 5.835], [1.203, 7.35, 1.632], [0.731, 2.62, 6.815], [10.074, 4.74, 2.141], [2.485, 3.499, 1.104], [4.561, 7.908, 0.286], [0.162, 7.935, 6.338], [4.742, 4.952, 1.869], [3.054, 5.932, 0.212], [8.819, 5.152, 5.05], [10.037, 9.589, 0.528], [2.551, 9.818, 1.108], [3.502, 1.825, 7.044], [1.254, 0.815, 8.482], [7.866, 2.851, 6.001], [4.499, 6.801, 8.007], [4.263, 0.534, 4.625], [3.288, 1.846, 9.55], [5.645, 0.923, 0.008], [10.144, 7.198, 3.866]], "Si": [[3.081, 0.907, 5.692], [5.972, 5.36, 2.879], [6.561, 1.95, 6.035], [3.195, 4.322, 10.042], [2.119, 5.423, 5.949], [0.833, 2.852, 5.09], [6.748, 1.812, 0.899], [4.166, 7.143, 4.483]]}}, "run_times": ["melt and quench on the learned potential PET-MAD-S 1.6 (with VASP's single points, to correct its pressure), 6 runs (97 to 102 atoms): 3,759 to 4,085 s each on 4 vCPUs (AMD EPYC, Intel Xeon).", "r²SCAN+rVV10 relaxation in VASP, 6 runs (97 to 102 atoms): 214 to 368 s each on 16 vCPUs (AMD EPYC, Intel Xeon).", "r²SCAN response to a field in VASP, 4 runs (97 to 102 atoms): 371 to 1,030 s each on 16 vCPUs (AMD EPYC, Intel Xeon).", "r²SCAN+rVV10 force constants in VASP, 4 runs (97 to 102 atoms): 340 to 580 s each on 16 vCPUs (AMD EPYC, Intel Xeon).", "r²SCAN+rVV10 elastic constants in VASP, 6 runs (97 to 102 atoms): 626 to 794 s each on 16 vCPUs (AMD EPYC, Intel Xeon).", "HSE06 levels in VASP, 4 runs (97 to 102 atoms): 70 to 132 s each on 16 vCPUs (AMD EPYC, Intel Xeon).", "r²SCAN optical spectrum in VASP, 4 runs (97 to 102 atoms): 343 to 543 s each on 16 vCPUs (AMD EPYC, Intel Xeon)."]}